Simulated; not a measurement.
{"formula": "HfC", "space_group": "Fm-3m", "property": "relaxed structure and ground state", "method": {"name": "B3LYP", "program": "dft", "in_general": "The crystal is relaxed with density functional theory in a plane-wave PAW code, using B3LYP, a hybrid functional that was fitted to molecules, with a fifth of exact exchange, with spin. DFT starts from a learned potential's guess (PET-MAD or PET-OMat) where that lies near the starting structure, and from the starting structure too where the guess goes far. A few collinear magnetic orders are tried wherever a moment survives, and the relaxation keeps the starting symmetry unless such an order lowers it. All this is at 0 K, for perfectly ordered crystals, without zero-point energy, spin–orbit coupling, a Hubbard U or long-range dispersion forces. Here r²SCAN relaxes each crystal first and searches its magnetic orders. B3LYP then relaxes it again on a coarser k-mesh, and its energy is corrected to the usual mesh by the change that r²SCAN shows between the two. In HSE06, where we tested it, that leaves an error of about 2 meV per atom in an insulator, and up to 20 in a metal. Where both functionals give a crystal no moments and a gap of over 0.15 eV, and r²SCAN shows that the coarser mesh displaces its structure, that is corrected in the same way."}, "notes": ["B3LYP began from r²SCAN's result, and ran on a coarser k-mesh. Its energy is corrected to the usual mesh by the change that r²SCAN shows between the two, which in a metal leaves it uncertain by 5 to 20 meV per atom."], "structure": {"cell": {"a": 4.679}, "sites": [["Hf", "4a", 0, 0, 0], ["C", "4b", 0.5, 0.5, 0.5]], "relaxed_in": "B3LYP", "starting_structure": "a calculated one from the Materials Project", "before_relaxation": {"space_group": "Fm-3m", "cell": {"a": 4.634}, "sites": [["Hf", "4a", 0, 0, 0], ["C", "4b", 0.5, 0.5, 0.5]]}}, "values": {"volume_Å3_per_atom": 12.81, "density_g_per_cm3": 12.35, "formation_energy_eV_per_atom": -0.995, "band_gap_eV": 0.0, "magnetic_order": "none"}, "notes_on_the_results": {"notes": ["Relaxed HfC: space group Fm-3m, 2 atoms in the primitive cell, 12.81 Å³ per atom, 12.35 g/cm³", "Neighbours: Hf has 6 C at 2.34 Å and 12 Hf at 3.31 Å [HfC₆ octahedron]. C has 6 Hf at 2.34 Å.", "Formation energy: −0.995 eV per atom, from hcp Hf (space group P6_3/mmc) and graphite (space group P6_3/mmc).", "Magnetism: no moments. No lower state with moments came from a search in r²SCAN.", "r²SCAN had relaxed the crystal to 12.49 Å³ per atom.", "Band gap (B3LYP): none, so it is a metal."]}, "run_times": {"this_calculation": ["r²SCAN single point, 6 runs (2 atoms): from 1 s (12×12×12 k-mesh) to 6 s (13×13×13 k-mesh, spin-polarised, light settings) on 4 vCPUs, summing to 19 s.", "r²SCAN relaxation, 2 runs (2 atoms, 4 steps): 6 s (15×15×15 k-mesh) and 12 s (20×20×20 k-mesh) on 4 vCPUs (Intel Xeon).", "B3LYP relaxation (2 atoms, 12×12×12 k-mesh, 5 steps): 3.0 min on 16 vCPUs (Intel Xeon).", "Together these used 51 vCPU-minutes."]}}